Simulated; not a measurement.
{"formula": "LaRh2GaSi", "space_group": "I4mm", "property": "orbital make-up of the electronic states", "method": {"name": "r²SCAN, with Löwdin's projections of the states", "program": "our DFT code", "known_error": "In our tests on 61 crystals, our DFT code and VASP agreed within 0.05 eV on a centre and 1 point on a share nine times in ten, but another choice of orbitals often changes a share by 10 to 60% of itself, and typically moves a centre by 0.1 eV, or by 0.3 for an early metal's d and 0.7 for a metal's p."}, "notes": ["Our DFT code projects the states on free atoms' orbitals, made orthogonal by Löwdin's method, and our own script averages over energy, so counts and shares are approximate.", "A shell's centre is the mean energy of the middle 80% of its filled states, over all its element's atoms, and its marks are the means around their 10% and 90% points. Its count includes its share of the bonds, so a formally empty shell has one too.", "Energies are from the Fermi level, and states are counted down to −12 eV, or −17 for La 5d, Ga 4s, Ga 4p and Si 3p. A shell may have gaps between its marks, so its centre is a mean and needn't be a level. Weight in a distant band can pull a mark far out, and the centre too.", "Densities of states are of both spins, and are converged to about 5%, except beside narrow peaks and in dips. Those at the Fermi level are averaged over about 0.1 eV, so beside a steep edge they take in its tail.", "The rest of the states lies in shells that aren't named, such as most elements' outer s, or in no orbital, as between the atoms. Most metals' empty p shells aren't projected on, so their neighbours' counts and shares take in part of that weight.", "The d shell of La is wide enough to take in part of the neighbours' states, so its weight in the filled states and at the Fermi level can be too high.", "The f shell of La is empty in the free atom, so its count is mixed in from other states, and its weight in the filled states and at the Fermi level depends much on the projection."], "caution": "The crystal's structure or ground state is in some doubt; see the notes after the results.", "structure": {"cell": {"a": 4.197, "c": 10.369}, "sites": [["La", "2a", 0, 0, 0], ["Rh", "4b", 0, 0.5, 0.2416], ["Ga", "2a", 0, 0, 0.3718], ["Si", "2a", 0, 0, 0.6354]], "relaxed_in": "r²SCAN", "starting_structure": "a calculated one from the Open Quantum Materials Database"}, "values": {"filled_shells": {"La 5d": {"electrons_per_atom": 2.1, "centre_eV": -2.79, "lower_mark_eV": -7.3, "upper_mark_eV": -0.3}, "La 4f": {"electrons_per_atom": 0.2, "centre_eV": -2.11, "lower_mark_eV": -5.1, "upper_mark_eV": -0.3}, "Rh 4d": {"electrons_per_atom": 8.3, "centre_eV": -2.97, "lower_mark_eV": -5.0, "upper_mark_eV": -1.6}, "Ga 4s": {"electrons_per_atom": 1.2, "centre_eV": -6.83, "lower_mark_eV": -8.4, "upper_mark_eV": -2.5}, "Ga 4p": {"electrons_per_atom": 2.1, "centre_eV": -2.87, "lower_mark_eV": -6.1, "upper_mark_eV": -0.6}, "Si 3p": {"electrons_per_atom": 2.7, "centre_eV": -3.56, "lower_mark_eV": -5.7, "upper_mark_eV": -0.8}}, "states_at_the_fermi_level_per_eV_per_atom": 0.51, "mean_states_per_eV_per_atom_in_ranges_from_the_fermi_level": {"−1.5 to 0 eV": 0.43, "−0.3 to 0 eV": 0.45, "0 to 0.3 eV": 0.44, "0 to 1.5 eV": 0.61}, "shares_at_the_fermi_level_percent": {"La 5d": 35, "Rh 4d": 25, "Ga 4p": 14, "Si 3p": 11, "La 4f": 3, "Ga 4s": 1, "the rest": 10}, "states_at_the_fermi_level_per_eV_per_atom_of_its_element": {"La 5d": 0.89, "La 4f": 0.078, "Rh 4d": 0.32, "Ga 4s": 0.034, "Ga 4p": 0.36, "Si 3p": 0.29}}, "ground_state": {"method": "r²SCAN", "program": "our DFT code", "energy_above_hull_meV_per_atom": 0, "magnetic_order": "none"}, "notes_on_the_results": {"notes": ["Within 1.5 eV of the Fermi level the density of states, per eV and atom and averaged over about 0.1 eV, is highest (0.93) at +0.80 eV. Within 1.5 eV of the Fermi level it is lowest (0.28) at −1.15 eV.", "The remaining notes are on the crystal's structure and ground state.", "Learned potentials relaxed some other structures of this formula and put them higher, and DFT didn't calculate them, so one may still be lower."]}, "run_times": {"this_property": ["Our DFT code, r²SCAN single point with density of states (5 atoms, 9×9×9 k-mesh, 17×17×17 k-mesh for the density of states): 63 s on 4 vCPUs (AMD EPYC)."]}}